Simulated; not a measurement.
{"formula": "MnAsS", "space_group": "Pmn2_1", "property": "electric field gradients and quadrupole couplings", "method": {"name": "r²SCAN", "program": "dft", "known_error": "In our tests on 74 crystals, none a known magnet or with a U, 83 quadrupole couplings lay typically 10% from the measured ones, but small ones can be far off, and in four salts with nearly degenerate d orbitals Fe's Mössbauer splittings were mostly 1.6 to 3 times too large."}, "notes": ["The gradients are for atoms at rest. Vzz is the tensor's principal value of largest size. A coupling is the size of eQVzz/h, for the isotope's tabulated quadrupole moment Q (Stone, IAEA, INDC(NDS)-0833, 2021).", "The gradients are those of the magnetic state, whose order, uneven filling of the orbitals or slight distortion can give a site a gradient or an asymmetry that the structure's symmetry forbids. Where it makes a site's atoms differ, the largest is given. An NQR line leaves out the hyperfine field of that order, which would split it.", "The remaining notes are on the crystal's structure and ground state.", "r²SCAN can give a metal moments that are too large, or that the real one lacks, and can choose the wrong order.", "r²SCAN's large moments on Mn made several metals' volumes over 5% too large in our tests."], "caution": "Some of these results are doubtful; see the notes after them.", "values": {"sites": {"Mn": {"Vzz_1e21_V_per_m2": null}, "As": {"Vzz_1e21_V_per_m2": 28.9, "asymmetry": 0.04, "Vzz_axis": "towards a neighbouring S", "isotope": "75As", "quadrupole_coupling_size_MHz": 217, "highest_NQR_line_MHz": 109}, "S": {"Vzz_1e21_V_per_m2": 11.9, "asymmetry": 0.22, "isotope": "33S", "quadrupole_coupling_size_MHz": 20.0, "highest_NQR_line_MHz": 10.1}}}, "structure": {"cell": {"a": 3.696, "b": 4.997, "c": 6.098}, "sites": [["Mn", "2a", 0, 0.2307, 0], ["As", "2a", 0, 0.4391, 0.3862], ["S", "2a", 0, 0.0742, 0.615]], "relaxed_in": "r²SCAN", "starting_structure": "a calculated one from the Alexandria database"}, "ground_state": {"method": "r²SCAN", "program": "dft", "energy_above_hull_meV_per_atom": 219, "magnetic_order": "antiferromagnetic"}, "notes_on_the_results": {"notes": ["In 10²¹ V/m², Vzz comes out as −0.25 (asymmetry 0.53) at Mn. That isn't given as a value, since it changes much with the k-points.", "Among the atoms of As, Vzz lies along 2 different directions.", "By Löwdin's projections, As's p orbital along the axis of Vzz holds 0.84 electrons, and the two across it 1.35 each on average. These counts move charge from anions to cations, so they compare only between sites with like neighbours, and to about 0.03 electron. In our tests such counts followed large changes of a gradient, but not always those of about 10%.", "At S, a coarser mesh of k-points may change the gradient by up to a quarter, or by 0.04 × 10²¹ V/m² where it is small.", "The remaining notes are on the crystal's structure and ground state.", "The crystal's relaxation moved far from the starting structure.", "Another structure of this formula, one built by analogy with a form of CoAsS, in space group Pca2_1, lies 10 meV per atom below the crystal."]}, "run_times": {"this_property": ["r²SCAN single point with electric field gradients, 2 runs (12 atoms, spin-polarised): 39 s (384 k-points) and 82 s (832 k-points) on 16 vCPUs (AMD EPYC).", "r²SCAN single point (12 atoms, 384 k-points, spin-polarised): 54 s on 16 vCPUs (AMD EPYC).", "Together these used 47 vCPU-minutes."]}}